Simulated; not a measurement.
{"formula": "MnW3(PO4)6", "space_group": "R3", "property": "effective masses", "method": {"name": "r²SCAN+U without spin–orbit coupling or phonons, as the bare bands' conductivity masses, averaged over each edge's carriers at 300 K", "program": "The DFT code and BoltzTraP2 26.3.1"}, "notes": ["A carrier's mass is the harmonic mean over directions.", "The distance to the next band is the least at one k-point, among the states within 0.1 eV of the edge.", "A density-of-states mass is that of one band with both spins which would hold as many carriers.", "Spin–orbit coupling on its heavy atoms can change the masses markedly.", "The moments are held in their order, which a real crystal may have lost at 300 K. Another order, even of nearly the same energy, can halve or double a heavy mass.", "These masses can depend strongly on the U, and with the same U two codes differed by a quarter in one of our tests. Real carriers in such a crystal may hop as small polarons, which are left out.", "Coordinates of k are in the reciprocal axes of the conventional cell.", "The remaining notes are on the crystal's structure and ground state.", "The gap in r²SCAN+U may be too narrow, but a U on Mo or W can also open a gap in a crystal that is really a metal.", "The magnetic orders were compared without spin–orbit coupling, which is strong on W, and can change which is lowest.", "r²SCAN+U can choose the wrong magnetic order, or give one to a crystal that really has none."], "caution": "Some of these results are doubtful; see the notes after them.", "structure": {"cell": {"a": 8.628, "c": 21.889}, "sites": [["Mn", "3a", 0, 0, -0.0012], ["W", "3a", 0, 0, 0.2185], ["W", "3a", 0, 0, 0.5023], ["W", "3a", 0, 0, 0.7174], ["P", "9b", 0.0474, 0.385, 0.7758], ["P", "9b", 0.0548, 0.6731, 0.2778], ["O", "9b", -0.0277, 0.8114, 0.554], ["O", "9b", 0.0511, 0.2091, 0.7673], ["O", "9b", 0.0124, 0.8257, 0.2712], ["O", "9b", 0.0698, 0.227, 0.0568], ["O", "9b", 0.1488, 0.4684, 0.8361], ["O", "9b", 0.1426, 0.4898, 0.1223], ["O", "9b", 0.1754, 0.7401, 0.6127], ["O", "9b", 0.1787, 0.7218, 0.3344]], "relaxed_in": "r²SCAN+U (U = 1.7 eV on Mn and 3 eV on W)", "starting_structure": "a calculated one from the Materials Project"}, "values": {"electron_mass_mₑ": 3.3, "electron_masses_by_direction_mₑ": {"in the ab plane": 3.5, "along c": 2.9}, "electron_density_of_states_mass_mₑ": 4.6, "effective_density_of_conduction_states_at_300_K_per_cm3": 2.5e+20, "conduction_bottom_at": "near k = (0.42, −0.27, 0.52)", "distance_to_the_next_conduction_band_of_its_spin_eV": 0.0, "distance_to_the_conduction_bottom_of_the_other_spin_eV": 0.33, "hole_mass_mₑ": 9.1, "hole_masses_by_direction_mₑ": {"in the ab plane": 11, "along c": 6.6}, "hole_density_of_states_mass_mₑ": 13, "effective_density_of_valence_states_at_300_K_per_cm3": 1.2e+21, "valence_top_at": "near k = (0.42, 0.07, 0.7)", "distance_to_the_next_valence_band_of_its_spin_eV": 0.0, "distance_to_the_valence_top_of_the_other_spin_eV": 2.12}, "ground_state": {"method": "r²SCAN+U", "program": "dft", "energy_above_hull_meV_per_atom": 16, "magnetic_order": "ferromagnetic", "kind_of_order_is_decided_in_this_method": false}, "notes_on_the_results": {"notes": ["The valence band comes within 0.02 eV of its top at a point near k = (0.42, −0.27, 0.52) too.", "HSE06 puts the conduction bottom near k = (0.4, −0.26, 0.47), so the electrons' masses may differ from these.", "HSE06 puts the valence top at Γ, so the holes' masses may differ from these.", "The remaining notes are on the crystal's structure and ground state.", "The magnetic order is undecided, since the lowest states are too close to rank with confidence.", "The gap depends on the order: in r²SCAN+U and on the same k-points, another state, with opposed spins and no net moment, has a gap that is 0.12 eV wider."], "on_the_method": {"known_error": "We have no test on magnets or on bands as narrow as its electrons' and holes', whose masses depend strongly on the functional and the U, and whose real carriers often hop as small polarons."}}, "run_times": {"this_property": ["r²SCAN+U single point with band energies, 7 runs (34 atoms, 256 k-points, spin-polarised): from 69 s (bands at 2 k-points) to 5.6 min (bands at 320 k-points) on 16 vCPUs (AMD EPYC), summing to 23 min.", "BoltzTraP2, band interpolation and Boltzmann transport (34 atoms, 11 bands, 463 irreducible k-points): 13 s on 4 vCPUs (Intel Xeon).", "Together these used 6.2 vCPU-hours."]}}